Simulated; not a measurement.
{"property": "segregation of a dopant, solute or vacancy to a planar fault", "host": "Hf", "host_structure": "hcp", "fault": "I2 stacking fault on (0 0 0 1)", "guest": "Sn on a site of Hf", "series": ["Guests on sites of Hf at the I2 stacking fault on (0 0 0 1) in hcp Hf"], "definition": "A segregation energy is that of the cell with the guest at a site, less that with it at the reference, 11.4 Å from the fault's middle. A negative one means that the fault binds the guest.", "method": "r²SCAN, with plane waves and PAW, in a fixed periodic cell of 120 sites, in which the faults lie 25 Å apart and the guest 11.1 Å from its images. The learned potential PET-MAD, which knows no charge, relaxed 12 starts, with the guest or its neighbours pushed off each site. r²SCAN relaxed every atom, from each ideal site, keeping each start's symmetry. The plane waves faded out smoothly about a cutoff of 330 eV, with Gaussian smearing of 0.2 eV, and energies are taken to zero width. It was relaxed on 3×3×1 k-points, and its energy is on 6×6×2. The DFT code's search for lower electronic states ran on each final structure, on the coarser mesh, and included magnetic ones. PBEsol and RPBE repeated the main sites as single points on r²SCAN's structures, at 300 and 300 eV. The structures were scaled by 0.989 for PBEsol and 1.012 for RPBE, which brings the pure host to that functional's own volume. There is no spin–orbit coupling, and no vibration or temperature. Neighbours are listed out to 3.81 Å, or to 1.22 times the nearest one's distance if that is more.", "known_errors": "No segregation energy has been checked directly. The changes that they imply in an intrinsic fault's energy missed their check against four measured alloys of Cu and Ag, with 5 to 10% of solute: all fell, as measured, but the median error was 75% (8 mJ/m²), and the three of Cu fell too far. Wider or longer cells, or denser k-meshes, moved the energies of ten substitutional solutes in nonmagnetic elemental metals by 0.005 eV (5%) on average, and at most by 0.02. Larger cells weren't tried in compounds. A search with three times the starts and no symmetry changed one of 13 cases drawn at random, none of them an interstitial, by over 0.01 eV. That was Ni in TiN, by 0.06, which can leave its site in several directions. A metal's expansion is an estimate, corrected by the finer mesh's stress and a guessed stiffness, and can differ by 0.05 Å from its relaxed structure's.", "segregation_energy_on_the_site_nearest_the_fault's_middle_eV": {"r2SCAN": -0.458, "PBEsol": -0.444, "RPBE": -0.416}, "agreement": "The methods agree on the sign. They span 0.042, or 10% of their mean size.", "sites": [{"height_ang": -1.28, "segregation_energy_eV": {"r2SCAN": -0.458, "PBEsol": -0.444, "RPBE": -0.416}, "r2SCAN": {"without_the_guest": {"stacking": "cubic", "neighbours_ang": "3 Hf at 3.144, 3 Hf at 3.160, 6 Hf at 3.199"}, "neighbours_ang": "3 Hf at 3.146, 3 Hf at 3.167, 6 Hf at 3.197", "move_off_the_site_ang": 0.04, "segregation_on_the_coarser_mesh_eV": -0.443}}, {"height_ang": -3.83, "segregation_energy_eV": {"r2SCAN": -0.313, "PBEsol": -0.26, "RPBE": -0.263}, "r2SCAN": {"without_the_guest": {"stacking": "hexagonal", "neighbours_ang": "3 Hf at 3.137, 3 Hf at 3.144, 6 Hf at 3.199"}, "neighbours_ang": "3 Hf at 3.126, 3 Hf at 3.154, 6 Hf at 3.198", "move_off_the_site_ang": 0.03, "segregation_on_the_coarser_mesh_eV": -0.299}}, {"height_ang": -8.88, "segregation_energy_eV": {"r2SCAN": 0.024}, "r2SCAN": {"without_the_guest": {"stacking": "hexagonal", "neighbours_ang": "3 Hf at 3.123, 3 Hf at 3.130, 6 Hf at 3.199"}, "neighbours_ang": "3 Hf at 3.125, 3 Hf at 3.130, 6 Hf at 3.179", "move_off_the_site_ang": 0.0, "segregation_on_the_coarser_mesh_eV": 0.02}}, {"height_ang": -11.41, "role": "the reference", "stands_at_eV": 0.0, "r2SCAN": {"without_the_guest": {"stacking": "hexagonal", "neighbours_ang": "3 Hf at 3.125, 3 Hf at 3.130, 6 Hf at 3.199"}, "neighbours_ang": "6 Hf at 3.127, 6 Hf at 3.178", "move_off_the_site_ang": 0.0}}], "change_in_the_fault's_energy_for_each_percent_of_those_sites_mJ_per_m2": {"about": "It's an estimate for dilute guests spread at random, with no segregation. One part sums the energies on the 4 atomic planes of Hf nearest the fault, and is uncertain by about 1.7, from the reference alone. The other is from the fault's own stress, as each per cent changes the lattice by −0.034%, taken as alike along all axes.", "r2SCAN": -28.2, "its_parts": {"from_the_sites": -27.9, "from_the_lattice": -0.3}}, "relaxation_volume_at_the_reference_from_the_cell's_pressure_r2SCAN_ang3": -2.3, "clean_fault_r2SCAN": {"energy_mJ_per_m2": 346, "expansion_along_the_normal_ang": 0.1, "volume_for_each_site_ang3": 22.45}, "perfect_crystal_r2SCAN": {"space_group": "P6_3/mmc (194)", "unstrained_cell_to_which_the_indices_refer": {"a_ang": 3.198, "b_ang": 3.198, "c_ang": 5.047, "alpha": 90.0, "beta": 90.0, "gamma": 120.0}, "bulk_modulus_at_fixed_shape_and_sites_GPa": 110}, "structures_r2SCAN": {"about": "The atoms are those nearest the guest, in Å from it, with z along the fault's normal.", "cell_ang": [[9.596, -5.54, 0.0], [0.0, 11.08, 0.0], [-1.599, -0.923, 25.337]], "at_a_height_of_-1.28_ang": ["Sn 0.000 0.000 0.000", "Hf 0.001 -1.853 2.542", "Hf -1.604 0.927 2.542", "Hf 1.607 0.928 2.542", "Hf 1.581 -0.913 -2.588", "Hf 0.000 1.826 -2.588", "Hf -1.582 -0.913 -2.588", "Hf 1.603 2.763 -0.042", "Hf 3.195 0.006 -0.042", "Hf -1.592 -2.772 -0.043", "Hf -3.196 0.007 -0.043", "Hf 1.591 -2.775 -0.043", "Hf -1.608 2.765 -0.043", "Hf -3.242 -1.872 2.566", "Hf 3.245 -1.871 2.566", "Hf 0.002 3.746 2.566", "Hf 0.000 -3.738 -2.611", "Hf -3.237 1.869 -2.611", "Hf 3.238 1.870 -2.612", "Hf 0.000 0.000 -5.077", "Hf -1.596 -0.922 5.058", "Hf 1.596 -0.922 5.059", "Hf 0.000 1.843 5.059", "Hf -1.602 -4.592 2.525", "Hf -4.778 0.908 2.525", "Hf 1.606 -4.592 2.525", "Hf -3.174 3.687 2.525", "Hf 3.186 -3.684 -2.578", "Hf 4.784 -0.918 -2.578", "Hf -1.597 4.601 -2.578"], "at_the_reference": ["Sn 0.000 0.000 0.000", "Hf -1.587 -0.916 -2.534", "Hf 1.588 -0.916 -2.534", "Hf 0.001 1.833 -2.534", "Hf -1.588 -0.917 2.534", "Hf 1.589 -0.917 2.533", "Hf 0.001 1.835 2.533", "Hf 1.617 2.735 -0.005", "Hf 3.177 0.033 -0.005", "Hf -1.561 -2.769 -0.004", "Hf -3.178 0.033 -0.004", "Hf 1.560 -2.769 -0.005", "Hf -1.618 2.736 -0.005", "Hf 0.001 -3.735 2.542", "Hf -3.234 1.868 2.542", "Hf 0.001 -3.734 -2.543", "Hf -3.233 1.867 -2.543", "Hf 3.236 1.868 2.542", "Hf 3.235 1.868 -2.543", "Hf 0.000 0.000 5.012", "Hf -0.001 0.000 -5.023", "Hf -4.774 -0.906 2.522", "Hf -3.172 -3.682 2.522", "Hf 3.173 -3.682 2.522", "Hf 3.172 -3.681 -2.524", "Hf 4.775 -0.906 -2.523", "Hf -1.602 4.589 2.522", "Hf -1.602 4.588 -2.524", "Hf 1.603 4.588 -2.523", "Hf -0.001 5.508 -0.006"]}, "run_times": ["r²SCAN relaxation of the perfect crystal, in the DFT code (2 atoms): 20 s on 8 vCPUs (AMD EPYC).", "r²SCAN relaxation of a fault, with single points of it and of the perfect crystal, in the DFT code (10 atoms): 717 s on 16 vCPUs (Intel Xeon).", "a search of a guest's sites and forms on the learned potential PET-MAD (120 atoms): 20 s on 16 vCPUs (Intel Xeon).", "r²SCAN runs of the wide cell without a guest, in the DFT code, 2 runs (120 atoms): 206 to 1,050 s each on 16 vCPUs (AMD EPYC, Intel Xeon).", "r²SCAN relaxation and single point of a guest at one site, in the DFT code, 3 runs (120 atoms): 2,632 to 3,136 s each on 16 vCPUs (AMD EPYC, Intel Xeon).", "r²SCAN relaxation and single point of a guest at one site, in the DFT code (120 atoms): 62 s on one H100.", "PBEsol search for the perfect crystal's volume, in the DFT code (2 atoms): 12 s on 8 vCPUs (Intel Xeon).", "PBEsol single points on r²SCAN's structures, in the DFT code, 3 runs (120 atoms): 1,189 to 1,632 s each on 16 vCPUs (AMD EPYC, AMD EPYC 9755, Intel Xeon 6975P-C).", "RPBE search for the perfect crystal's volume, in the DFT code (2 atoms): 15 s on 8 vCPUs (Intel Xeon).", "RPBE single points on r²SCAN's structures, in the DFT code, 3 runs (120 atoms): 1,702 to 2,778 s each on 16 vCPUs (AMD EPYC 9755, Intel Xeon)."]}